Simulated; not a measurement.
{"formula": "Cs2Ho2HfTe6", "space_group": "C2/m", "property": "relaxed structure and formation energy", "method": {"name": "r²SCAN+rVV10", "program": "our DFT code"}, "notes": ["A learned potential took the relaxation's first steps, and DFT finished it. No distortion of lower symmetry was looked for, except any that an order of spins or orbitals brings, so the crystal may be unstable against one.", "The values with spin–orbit coupling rest on a further run, with no atom moved. All the others leave it out. In our tests on six compounds, our DFT code and VASP differed by 0.01 eV per atom on average in the coupling's effect on the formation energy.", "The hull is built from a list of measured and predicted phases of these elements, in the same method. Most of those were relaxed by a learned potential and then loosely by DFT, which in a few left the potential's cell as it was.", "A label such as Te1 counts that element's sites, in the structure's order.", "The formation energy is relative to bcc Cs, hcp Ho (taken without spin, though weak 5d moments would lower that metal by about 20 meV per atom in r²SCAN with 4f frozen), hcp Hf and trigonal Te.", "Our list of phases has no other structure of this formula, so none was compared.", "Ho is calculated as trivalent, with its 4f electrons held in the core, so their moment and levels are left out. Its PAW file is pslibrary's, regenerated with an added f projector that was set by agreement with VASP.", "Holding 4f in the core leaves false steps in formation energy from one lanthanide to the next. The energy above the hull mostly cancels these steps. A frozen 4f shell overstates the lanthanides' contraction. In our r²SCAN tests against measured cells, insulators' volumes were typically 2% too large with Pr or Nd and 1 to 2% too small with Dy to Tm, against 0.5% too large with Y, La or Lu.", "Without spin–orbit coupling, a narrow gap in r²SCAN+rVV10 of a compound of Sb, Te, Hg or Tl can be too wide as well as too narrow.", "With spin–orbit coupling a gap in r²SCAN+rVV10 is usually too narrow, so it needn't be nearer the real one than the gap without.", "Its values with spin–orbit coupling are our DFT code's without it, plus the changes that VASP finds in r²SCAN, since our DFT code can't add it with our PAW files that hold 4f electrons in the core."], "values": {"formation_energy_eV_per_atom": -1.458, "energy_above_hull_meV_per_atom": 12, "band_gap_eV": 1.09, "gap_is_direct": false, "least_direct_gap_eV": 1.6, "density_g_per_cm3": 5.89, "volume_Å3_per_atom": 39.49, "magnetic_order_without_4f_moments": "none", "formation_energy_with_spin_orbit_eV_per_atom": -1.444, "band_gap_with_spin_orbit_eV": 0.77, "least_direct_gap_with_spin_orbit_eV": 1.23, "dimensions_of_bonding": 3, "is_polar": false, "nearest_neighbours_Å": {"Hf–Te": 2.91, "Ho–Te": 3.05, "Cs–Te": 3.75}, "neighbours": {"Cs": "6 Te (2 at 3.75 and 4 at 3.78 Å)", "Ho": "6 Te (4 at 3.05 and 2 at 3.06 Å) [HoTe₆ octahedron, angles 85 to 93°]", "Hf": "6 Te (4 at 2.91 and 2 at 2.92 Å) [HfTe₆ octahedron]", "Te1": "1 Hf at 2.92 Å, 2 Ho at 3.05 Å and 2 Cs at 3.75 Å", "Te2": "1 Hf at 2.91 Å, 2 Ho at 3.05 and 3.06 Å and 2 Cs at 3.78 Å"}, "lowest_mixture_of_other_formulas": [{"formula": "CsHoTe2", "space_group": "P6_3/mmc", "share_of_atoms": 0.727, "formation_energy_eV_per_atom": -1.654, "structure_is_by_analogy": true}, {"formula": "HfTe2", "space_group": "P-3m1", "share_of_atoms": 0.273, "formation_energy_eV_per_atom": -0.981, "structure_is_from": "the Materials Project"}], "energy_above_that_mixture_meV_per_atom": 12}, "structure": {"cell": {"a": 7.453, "b": 12.891, "c": 9.413, "beta": 106.15}, "sites": [["Cs", "4g", 0, 0.1713, 0], ["Ho", "4h", 0, 0.332, 0.5], ["Hf", "2c", 0, 0, 0.5], ["Te", "4i", 0.2552, 0, 0.3138], ["Te", "8j", 0.227, 0.1576, 0.6883]], "relaxed_in": "r²SCAN+rVV10", "before_relaxation": {"source": "a calculated one from the Alexandria database", "space_group": "C2/m", "cell": {"a": 7.54, "b": 13.013, "c": 9.538, "beta": 106.05}, "sites": [["Cs", "4g", 0, 0.1709, 0], ["Ho", "4h", 0, 0.3321, 0.5], ["Hf", "2c", 0, 0, 0.5], ["Te", "4i", 0.2545, 0, 0.3158], ["Te", "8j", 0.2254, 0.1576, 0.6862]]}}, "notes_on_the_results": {"notes": ["Through its 6 Te, Ho shares edges with 3 Ho and 3 Hf. Through its 6 Te, Hf shares edges with 6 Ho. That count leaves out Cs.", "No moments survive from a start with parallel spins.", "The band gap is indirect, from Γ to the zone-boundary point k = (0, 1, 0). The least direct gap lies at Γ. Here k is in the reciprocal axes of the conventional cell.", "In VASP's r²SCAN, the gap with spin–orbit coupling is 0.79 eV, against 1.11 eV without it. Its band edges weren't searched for again with spin–orbit coupling, so its gap with that may be too wide."], "on_the_method": {"known_error": "On compounds with a large volume per atom in our tests, it missed measured formation enthalpies by 0.06 eV per atom and volumes by 1.7% on average. Its competing phases and elements may have used any of our builds. Put on one zero, their energies agreed within 0.13 meV per atom in nine of ten, but about one magnetic run in fifty ended in another state."}}, "run_times": {"relaxation_and_ground_state": ["The learned potential PET-OMat, first guess at the structure, which DFT may not use (11 atoms): 6 s on 4 vCPUs (Intel Xeon).", "Our DFT code, r²SCAN+rVV10 single point (11 atoms, 3×3×3 k-mesh, spin-polarised): 32 s on 4 vCPUs (Intel Xeon).", "Our DFT code, r²SCAN+rVV10 relaxation, 2 runs (11 atoms): 7 s (100 k-points, 2 steps) and 19 s (3×3×3 k-mesh, 6 steps) on 16 vCPUs.", "Our DFT code, r²SCAN+rVV10 single point with band energies, 2 runs (11 atoms, 3×3×3 k-mesh): 15 s (bands at 35 k-points) and 20 s (bands at 77 k-points) on 16 vCPUs (Intel Xeon).", "Our DFT code, r²SCAN+rVV10 single point with band energies (11 atoms, 3×3×3 k-mesh, bands at 15 k-points): 34 s on 4 vCPUs (Intel Xeon)."]}}